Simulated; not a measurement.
{"subject": "A step of wet etching: the V–O bond of VO(OH)₂–OVO(OH)₂, attacked in water by HF, with 3 further water molecules", "context": "The cluster is a free molecule that stands for one site of V₂O₅, with no lattice to hold it. A metal starts with at most four neighbours here, fewer than it has in many solids, and so may react far more easily than its film. Its levels include its uptake of water, which is taken to be fast, so they aren't like for like with a nonmetal's. It can take up only the case's own few waters, which it shares with any second metal, so it may still have too few. The etchant is met in dilute HF. Clusters and etchants are crossed systematically, so this needn't be a workable etch, and one step's rate isn't a film's etch rate.", "cluster_smiles": "[O]=[V]([OH])([OH])[O:2][V:1](=[O])([OH])[OH]", "etchant_smiles": "[FH:3]", "numbered_atoms": "1 is the centre, 2 leaves it, and 3 or an atom like it attacks. Protons on N, O, S and halogens are free to move, so the names are of the starting forms.", "total_charge": 0, "method": {"search": "A learned potential (OrbMol-v2), with a correction for the solvent that we fitted to DFT, searched at random for the complexes, intermediates and saddles, with protons passing directly or by way of the other molecules. It kept only paths on which the named etchant breaks the named bond, though a water may bind the centre too, and which leave the cluster's other bonds whole. So an attack by another of the molecules, on another bond or on a capping group may be faster. It also left out structures with a further bridge to a metal, which can be much lower. Most of that search ran on a quicker network that we taught to copy the potential, which then refined the lowest. A second search tried more of the waters on each metal, and other ways of sharing them and their protons, at the minima and saddles of the likelier paths, and a third did so again at those that then seemed to decide the barrier. DFT converged those that seemed clearly lower, and ωB97M-V chose among them. B3LYP-D4 binds each of a metal's ligands about 10 kJ/mol more weakly than ωB97M-V. That, and its liking for H₃O⁺, were then allowed for in choosing those forms, the paths and the side wells. All structures are closed shells, so no path by way of radicals, or of the solid's own electrons and holes, was searched.", "structures_and_vibrations": "B3LYP-D4 in PySCF, in a C-PCM continuum of water with SMD's radii (but at least 2 Å for metals), then converged the lowest candidates, followed each saddle downhill to both its ends by relaxations in short steps, and gave the vibrations, by differences of its forces. Its basis is def2-SVP on H to F, and def2-TZVP on heavier atoms without the main groups' f functions, with diffuse functions on N, chalcogens and halogens. Every structure, vibration and energy here is from DFT or beyond. ", "energies": "Final energies are single points by PySCF, in the def2-TZVPD basis with density fitting, in SMD's continuum of water at 25 °C, with SMD18's radii for Br and I and at least 2 Å for each metal. Elements past Kr have def2's scalar-relativistic core potentials, and there is no other relativity, no spin–orbit coupling and no counterpoise correction. The second continuum is C-PCM, with 1.2 times the van der Waals radii (1.32 Å for H, and at least 2.4 Å for metals) and no surface tensions. The values in a vacuum are on the same structures. There most ions with two or more negative charges don't bind their last electrons, which only the basis holds in. CCSD(T) is a composite estimate of its basis limit in a vacuum, with ωB97M-V's solvation energy added: Hartree–Fock in quadruple zeta, MP2's correlation extrapolated from triple and quadruple zeta (both by PySCF), and Psi4's DLPNO-CCSD(T) less its local MP2 in triple zeta, with its normal cut-offs, but for a tight one on pairs and looser ones on triples. The bases are jun-cc-pV(n+d)Z for H, B to F and Al to Cl, cc-pwCVnZ for the d block, and aug-cc-pwCVnZ less its highest diffuse shell for the heavier p block, with core potentials from Cu on. The d block's outer cores and the heavier p block's d shells are correlated, and other cores are frozen. On 14 small reactions of ours, the local approximation was 0.014 eV (0.6% of their mean size) from canonical CCSD(T) on average, and at most 0.04 eV (3%), and bound every complex a little too weakly.", "charges_and_bond_orders": "Charges, Wiberg's bond orders (both in intrinsic atomic orbitals) and frontier levels are ωB97M-V's in SMD. Atoms are numbered by their lines in that point's own structure, and angles are in degrees.", "free_energies": "A free energy adds to each method's energy the zero-point and thermal terms of a rigid rotor and harmonic oscillator, with Grimme's free-rotor entropy for soft modes, at 1 mol/L. Each state is the lowest arrangement that was found for it, with no symmetry number or entropy of conformers, so values are for one bond. Changes of conformer and of hydrogen bonds, the moves of protons away from an intermediate's centre or within the reactants' and products' complexes, and a metal's uptake of water are all taken to be fast.", "barriers_and_rates": "The barrier is the largest rise in free energy along the path, from the separate reactants, their complex, or any intermediate that is reached before that rise's top. B3LYP-D4, with estimated thermal terms, judges which minima off the path are so reached. But where such a minimum seemed deep enough to raise the barrier, and its way in lay within about 30 kJ/mol of that top, ωB97M-V at 25 °C settles it for all methods. Every method's barrier is along the path that is lowest by ωB97M-V, which needn't be its own lowest. Rates are Eyring's, with no tunnelling or recrossing. The continuum is that of pure water at 25 °C at every temperature, which is a rough stand-in for a hot or concentrated bath, and its own entropy is counted in the energy. Bringing molecules together costs a gas's entropy here, so a barrier from the separate reactants probably grows too fast with temperature, by roughly 15 kJ/mol in 100 K, and these rates give no reliable activation energy."}, "known_errors": "These calculations missed their check against measurements, in every method. On 31 measured rates of molecules in water, ωB97M-V's barriers are 13 kJ/mol (17%) off on average, which is over a hundredfold in rate. It orders 49 of 53 clearly different pairs of molecules' rates rightly, but its differences are about as far off as the measured ones are large. Against 19 etch rates of Si, Ge and their compounds, each taken as one site's barrier, it's 27 kJ/mol (30%) off, and orders only 16 of 21 clear pairs rightly, so it doesn't predict selectivities. Its 22 activation energies are 30 kJ/mol (51%) too low on average. No molecule tested an oxidation, fluoride's attack on Si, or any bond of Si or Ge but Si–O, and nothing tested HfO₂, ZrO₂, a low-k film or any III–V compound but AlN. For metals, ωB97M-V's barriers are 15 kJ/mol (29%) too low on average for eight exchanges on dissolved Al and Ga. Against nine etch rates of metals' oxides they are 44 (54%) too low, and order only 8 of 14 clear pairs rightly. In our own tests, three new searches in place of the one, with an earlier and less thorough way of following them up, moved 102 barriers by 4 kJ/mol (6%) on average, 13 of them by over 10, and by at most 26. Converging and vibrating the structures again in a triple-zeta basis on every atom moved 21 smaller cases' barriers by 1.2 kJ/mol (1.4%) on average, and by at most 4. The forces leave out the grid's response. Adding it, on a finer grid, moved 34 structures' free energies by 0.3 kJ/mol on average (0.4% of a typical barrier), and by at most 3.", "separate_reactants": {"about": "The zero of every level is the cluster alone at 1 mol/L, and the etchant together with its waters at 1 mol/L, each in the continuum. Its metal has taken up no more water there, so the other levels include any that it then binds.", "cluster": {"centre": "V6", "centre's_charge": 1.51, "centre's_neighbours": [{"atoms": "V6–O5", "group": "O(V), which leaves", "length_ang": 1.778, "bond_order": 0.85, "charge": -0.74, "hydrogen_bonds_accepted": 0}, {"atoms": "V6–O7", "group": "O", "length_ang": 1.576, "bond_order": 2.0, "charge": -0.51, "hydrogen_bonds_accepted": 0, "angle_from_the_leaving_atom": 110}, {"atoms": "V6–O8", "group": "OH", "length_ang": 1.769, "bond_order": 0.96, "charge": -0.75, "hydrogen_bonds_accepted": 0, "angle_from_the_leaving_atom": 109}, {"atoms": "V6–O9", "group": "OH", "length_ang": 1.768, "bond_order": 0.96, "charge": -0.75, "hydrogen_bonds_accepted": 0, "angle_from_the_leaving_atom": 109}], "highest_filled_eV": -11.368, "lowest_empty_eV": -0.835}, "etchant_with_its_waters": {"molecules": "HF + 3 H₂O", "highest_filled_eV": -11.694}}, "mechanism": "binding first: the metal takes a new group, beside its waters or in place of one, and the bond breaks afterwards", "lowest_path_found": [{"point": "the reactants' complex", "molecules": "V₂H₄O₇ + HF + 3 H₂O", "free_energy_at_25_C_kJ_per_mol": {"ωB97M-V": 29.8, "PBE0-D3(BJ)": 25.6, "r²SCAN-D4": 29.0, "LC-ωPBE-D3(BJ)": 28.2, "ωB97M-V in C-PCM": 33.0}, "energy_without_thermal_terms_by_ωB97M-V_kJ_per_mol": -28.0, "centre": "V6", "centre's_charge": 1.51, "centre's_neighbours": [{"atoms": "V6–O5", "group": "O(V), which leaves", "length_ang": 1.778, "bond_order": 0.85, "charge": -0.73, "hydrogen_bonds_accepted": 0}, {"atoms": "V6–O7", "group": "O", "length_ang": 1.574, "bond_order": 2.02, "charge": -0.49, "hydrogen_bonds_accepted": 0, "angle_from_the_leaving_atom": 110}, {"atoms": "V6–O8", "group": "OH", "length_ang": 1.779, "bond_order": 0.92, "charge": -0.74, "hydrogen_bonds_accepted": 1, "angle_from_the_leaving_atom": 108}, {"atoms": "V6–O9", "group": "OH", "length_ang": 1.764, "bond_order": 0.98, "charge": -0.73, "hydrogen_bonds_accepted": 0, "angle_from_the_leaving_atom": 110}]}, {"point": "saddle 1", "what": "Between the two ends of its descents, V6–F10 forms.", "unstable_mode_per_cm": "89i", "that_mode_mostly_changes": ["V6–F10", "O12–H22"], "free_energy_at_25_C_kJ_per_mol": {"ωB97M-V": 38.1, "PBE0-D3(BJ)": 35.6, "r²SCAN-D4": 27.5, "LC-ωPBE-D3(BJ)": 40.0, "ωB97M-V in C-PCM": 40.7}, "energy_without_thermal_terms_by_ωB97M-V_kJ_per_mol": -25.6, "centre": "V6", "centre's_charge": 1.5, "centre's_neighbours": [{"atoms": "V6–O5", "group": "O(V), which leaves", "length_ang": 1.795, "bond_order": 0.79, "charge": -0.72, "hydrogen_bonds_accepted": 0}, {"atoms": "V6–O7", "group": "O", "length_ang": 1.575, "bond_order": 2.06, "charge": -0.46, "hydrogen_bonds_accepted": 0, "angle_from_the_leaving_atom": 105}, {"atoms": "V6–O8", "group": "OH", "length_ang": 1.79, "bond_order": 0.89, "charge": -0.75, "hydrogen_bonds_accepted": 1, "angle_from_the_leaving_atom": 114}, {"atoms": "V6–O9", "group": "OH", "length_ang": 1.785, "bond_order": 0.95, "charge": -0.75, "hydrogen_bonds_accepted": 0, "angle_from_the_leaving_atom": 116}, {"atoms": "V6–F10", "group": "F", "length_ang": 2.462, "bond_order": 0.09, "charge": -0.62, "hydrogen_bonds_accepted": 1, "angle_from_the_leaving_atom": 79}], "other_changing_bonds": [{"atoms": "O12–H22", "length_ang": 1.212, "bond_order": 0.42}]}, {"point": "intermediate 1", "what": "an intermediate with the bond whole, and a new group other than water on the metal", "molecules": "V₂H₂O₆F⁻ + H₃O⁺ + 3 H₂O", "free_energy_at_25_C_kJ_per_mol": {"ωB97M-V": 2.8, "PBE0-D3(BJ)": -8.9, "r²SCAN-D4": -9.5, "LC-ωPBE-D3(BJ)": -0.9, "ωB97M-V in C-PCM": 6.7}, "energy_without_thermal_terms_by_ωB97M-V_kJ_per_mol": -69.0, "centre": "V6", "centre's_charge": 1.49, "centre's_neighbours": [{"atoms": "V6–O5", "group": "O(V), which leaves", "length_ang": 1.818, "bond_order": 0.72, "charge": -0.76, "hydrogen_bonds_accepted": 0}, {"atoms": "V6–O7", "group": "O", "length_ang": 1.625, "bond_order": 1.69, "charge": -0.66, "hydrogen_bonds_accepted": 1, "angle_from_the_leaving_atom": 109}, {"atoms": "V6–O9", "group": "O", "length_ang": 1.62, "bond_order": 1.71, "charge": -0.66, "hydrogen_bonds_accepted": 1, "angle_from_the_leaving_atom": 109}, {"atoms": "V6–F10", "group": "F", "length_ang": 1.791, "bond_order": 0.66, "charge": -0.55, "hydrogen_bonds_accepted": 0, "angle_from_the_leaving_atom": 110}]}, {"point": "saddle 2", "what": "Between the two ends of its descents, H19 moves from O8 to O5.", "unstable_mode_per_cm": "416i", "that_mode_mostly_changes": ["O8–H19", "O5–H19"], "free_energy_at_25_C_kJ_per_mol": {"ωB97M-V": 42.5, "PBE0-D3(BJ)": 31.9, "r²SCAN-D4": 30.5, "LC-ωPBE-D3(BJ)": 35.6, "ωB97M-V in C-PCM": 67.9}, "energy_without_thermal_terms_by_ωB97M-V_kJ_per_mol": -30.7, "centre": "V6", "centre's_charge": 1.5, "centre's_neighbours": [{"atoms": "V6–O5", "group": "OH(V), which leaves", "length_ang": 1.864, "bond_order": 0.62, "charge": -0.8, "hydrogen_bonds_accepted": 0}, {"atoms": "V6–O7", "group": "O", "length_ang": 1.613, "bond_order": 1.77, "charge": -0.63, "hydrogen_bonds_accepted": 1, "angle_from_the_leaving_atom": 106}, {"atoms": "V6–O9", "group": "O", "length_ang": 1.624, "bond_order": 1.69, "charge": -0.65, "hydrogen_bonds_accepted": 1, "angle_from_the_leaving_atom": 107}, {"atoms": "V6–F10", "group": "F", "length_ang": 1.783, "bond_order": 0.67, "charge": -0.54, "hydrogen_bonds_accepted": 0, "angle_from_the_leaving_atom": 112}], "other_changing_bonds": [{"atoms": "O5–H19", "length_ang": 1.148, "bond_order": 0.48}, {"atoms": "O8–H19", "length_ang": 1.281, "bond_order": 0.35}]}, {"point": "intermediate 2", "what": "an intermediate with the bond whole, and a new group other than water on the metal", "molecules": "V₂H₅O₇F + 3 H₂O", "free_energy_at_25_C_kJ_per_mol": {"ωB97M-V": 21.3, "PBE0-D3(BJ)": 30.5, "r²SCAN-D4": 29.8, "LC-ωPBE-D3(BJ)": 18.8, "ωB97M-V in C-PCM": 38.0}, "energy_without_thermal_terms_by_ωB97M-V_kJ_per_mol": -54.6, "centre": "V6", "centre's_charge": 1.48, "centre's_neighbours": [{"atoms": "V6–O5", "group": "OH(V), which leaves", "length_ang": 1.851, "bond_order": 0.65, "charge": -0.81, "hydrogen_bonds_accepted": 0}, {"atoms": "V6–O7", "group": "O", "length_ang": 1.623, "bond_order": 1.72, "charge": -0.67, "hydrogen_bonds_accepted": 1, "angle_from_the_leaving_atom": 106}, {"atoms": "V6–O9", "group": "O", "length_ang": 1.607, "bond_order": 1.82, "charge": -0.64, "hydrogen_bonds_accepted": 0, "angle_from_the_leaving_atom": 110}, {"atoms": "V6–F10", "group": "F", "length_ang": 1.809, "bond_order": 0.6, "charge": -0.56, "hydrogen_bonds_accepted": 1, "angle_from_the_leaving_atom": 108}]}, {"point": "saddle 3", "what": "Between the two ends of its descents, V6–O5 breaks.", "unstable_mode_per_cm": "70i", "that_mode_mostly_changes": ["O5–V6"], "free_energy_at_25_C_kJ_per_mol": {"ωB97M-V": 43.8, "PBE0-D3(BJ)": 48.8, "r²SCAN-D4": 43.2, "LC-ωPBE-D3(BJ)": 43.1, "ωB97M-V in C-PCM": 51.1}, "energy_without_thermal_terms_by_ωB97M-V_kJ_per_mol": -28.6, "centre": "V6", "centre's_charge": 1.47, "centre's_neighbours": [{"atoms": "V6–O5", "group": "OH(V), which leaves", "length_ang": 2.563, "bond_order": 0.1, "charge": -0.74, "hydrogen_bonds_accepted": 0}, {"atoms": "V6–O7", "group": "O", "length_ang": 1.613, "bond_order": 1.79, "charge": -0.62, "hydrogen_bonds_accepted": 1, "angle_from_the_leaving_atom": 87}, {"atoms": "V6–O8", "group": "OH₂", "length_ang": 1.978, "bond_order": 0.41, "charge": -0.7, "hydrogen_bonds_accepted": 0, "angle_from_the_leaving_atom": 73}, {"atoms": "V6–O9", "group": "O", "length_ang": 1.604, "bond_order": 1.89, "charge": -0.59, "hydrogen_bonds_accepted": 0, "angle_from_the_leaving_atom": 165}, {"atoms": "V6–F10", "group": "F", "length_ang": 1.799, "bond_order": 0.64, "charge": -0.56, "hydrogen_bonds_accepted": 0, "angle_from_the_leaving_atom": 76}]}, {"point": "the products' complex", "molecules": "VH₈O₆⁺ + VHO₃F⁻ + H₂O", "free_energy_at_25_C_kJ_per_mol": {"ωB97M-V": 30.3, "PBE0-D3(BJ)": 48.8, "r²SCAN-D4": 39.2, "LC-ωPBE-D3(BJ)": 33.6, "ωB97M-V in C-PCM": 44.7}, "energy_without_thermal_terms_by_ωB97M-V_kJ_per_mol": -50.9, "centre": "V6", "centre's_charge": 1.49, "centre's_neighbours": [{"atoms": "V6–O5", "group": "O(V), which leaves", "length_ang": 5.793, "bond_order": 0, "charge": -0.56, "hydrogen_bonds_accepted": 0}, {"atoms": "V6–O7", "group": "O", "length_ang": 1.607, "bond_order": 1.83, "charge": -0.63, "hydrogen_bonds_accepted": 0}, {"atoms": "V6–O8", "group": "OH", "length_ang": 1.812, "bond_order": 0.79, "charge": -0.79, "hydrogen_bonds_accepted": 1}, {"atoms": "V6–O9", "group": "O", "length_ang": 1.64, "bond_order": 1.58, "charge": -0.7, "hydrogen_bonds_accepted": 2}, {"atoms": "V6–F10", "group": "F", "length_ang": 1.811, "bond_order": 0.59, "charge": -0.56, "hydrogen_bonds_accepted": 1}]}], "barrier": {"at_25_C_kJ_per_mol": {"ωB97M-V": 43.8, "PBE0-D3(BJ)": 57.8, "r²SCAN-D4": 52.6, "LC-ωPBE-D3(BJ)": 44.0, "ωB97M-V in C-PCM": 67.9}, "range_over_the_methods_kJ_per_mol": 24.1, "that_range_as_percent_of_ωB97M-V's_barrier": 55, "by_ωB97M-V_it_runs": "from the separate reactants to saddle 3", "its_parts_by_ωB97M-V_kJ_per_mol": {"energy_in_a_vacuum": 7.1, "the_continuum": -35.7, "zero_point_energy": 15.4, "thermal_enthalpy": -2.3, "minus_T_times_entropy": 59.2}, "the_same_rise_by_the_structures'_B3LYP-D4_kJ_per_mol": 41.5}, "rates": [{"celsius": 25, "barrier_by_ωB97M-V_kJ_per_mol": 43.8, "log10_of_the_rate_per_second_with_1_mol_per_L_of_etchant": {"ωB97M-V": 5.1, "PBE0-D3(BJ)": 2.7, "r²SCAN-D4": 3.6, "LC-ωPBE-D3(BJ)": 5.1, "ωB97M-V in C-PCM": 0.9}}, {"celsius": 80, "barrier_by_ωB97M-V_kJ_per_mol": 55.2, "log10_of_the_rate_per_second_with_1_mol_per_L_of_etchant": {"ωB97M-V": 4.7, "PBE0-D3(BJ)": 4.0, "r²SCAN-D4": 4.8, "LC-ωPBE-D3(BJ)": 4.8, "ωB97M-V in C-PCM": 1.0}}], "another_path": {"mechanism": "binding first: the metal takes a new group, beside its waters or in place of one, and the bond breaks afterwards", "points": ["the reactants' complex", "saddle 1", "intermediate 1", {"point": "saddle 4", "what": "Between the two ends of its descents, V6–O5 breaks.", "unstable_mode_per_cm": "67i", "that_mode_mostly_changes": ["O5–V6"], "free_energy_at_25_C_kJ_per_mol": {"ωB97M-V": 55.9, "PBE0-D3(BJ)": 54.4, "r²SCAN-D4": 49.5, "LC-ωPBE-D3(BJ)": 53.6, "ωB97M-V in C-PCM": 73.7}, "energy_without_thermal_terms_by_ωB97M-V_kJ_per_mol": -24.1, "centre": "V6", "centre's_charge": 1.48, "centre's_neighbours": [{"atoms": "V6–O5", "group": "O(V), which leaves", "length_ang": 2.612, "bond_order": 0.1, "charge": -0.7, "hydrogen_bonds_accepted": 0}, {"atoms": "V6–O7", "group": "O", "length_ang": 1.623, "bond_order": 1.7, "charge": -0.64, "hydrogen_bonds_accepted": 1, "angle_from_the_leaving_atom": 85}, {"atoms": "V6–O8", "group": "OH₂", "length_ang": 1.956, "bond_order": 0.45, "charge": -0.7, "hydrogen_bonds_accepted": 0, "angle_from_the_leaving_atom": 76}, {"atoms": "V6–O9", "group": "O", "length_ang": 1.601, "bond_order": 1.91, "charge": -0.57, "hydrogen_bonds_accepted": 0, "angle_from_the_leaving_atom": 168}, {"atoms": "V6–F10", "group": "F", "length_ang": 1.793, "bond_order": 0.66, "charge": -0.55, "hydrogen_bonds_accepted": 0, "angle_from_the_leaving_atom": 75}]}, "the products' complex"], "barrier_at_25_C_kJ_per_mol": {"ωB97M-V": 55.9, "PBE0-D3(BJ)": 63.4, "r²SCAN-D4": 58.9, "LC-ωPBE-D3(BJ)": 54.6, "ωB97M-V in C-PCM": 73.7}}, "net_reaction": {"about": "That bond's reaction with the neutral reagent, between separate molecules in the continuum with no explicit water, each at 1 mol/L but for water, which is pure. Against eight measured equilibria, ωB97M-V's net reactions are 28 kJ/mol (109%) too favourable for the four in which HF replaces a borate's OH, and 6 (47%) off on average for the rest. Against the NBS tables (Wagman et al., J. Phys. Chem. Ref. Data 11, Suppl. 2, 1982), ωB97M-V in SMD hydrates a lone HF 14 kJ/mol (43%) too weakly, and a water 4 kJ/mol (16%) too strongly, which by itself makes the side with HF too high.", "smiles": "F + [O]=[V]([OH])([OH])[O][V](=[O])([OH])[OH] >> [O]=[V]([OH])([OH])[F] + [O]=[V]([OH])([OH])[OH]", "free_energy_at_25_C_kJ_per_mol": {"ωB97M-V": -22.8, "PBE0-D3(BJ)": -17.9, "r²SCAN-D4": -22.4, "LC-ωPBE-D3(BJ)": -24.2, "CCSD(T)": -8.3, "ωB97M-V in C-PCM": -19.0}, "energy_without_thermal_terms_by_ωB97M-V_kJ_per_mol": -16.4}, "other_saddles_or_held_points": {"about": "These are the structures' own B3LYP-D4 energies, with no thermal terms, above the reactants' complex. None is on the paths above.", "list": [{"between": ["intermediate 1", "an intermediate with the bond whole, and a new group other than water on the metal"], "is_a_saddle": true, "energy_kJ_per_mol": 15.7, "changing_bonds_ang": ["V–F 2.21", "F–H 1.15", "O–H 1.20"]}, {"between": ["the reactants' complex", "the products' complex"], "is_a_saddle": true, "energy_kJ_per_mol": 26.4, "changing_bonds_ang": ["O–V 2.21", "V–F 2.21", "F–H 1.15", "O–H 1.20"]}]}, "starts_in_the_search": 10416, "doubts": ["Some of these results are doubtful; see the notes after them."], "series": ["MO(OH)₂–OMO(OH)₂, in which what changes is the element M", "VO(OH)₂–OVO(OH)₂ with each etchant"], "structures_ang": {"the separate cluster": ["O -1.266 1.281 -1.543", "V -0.369 1.630 -0.294", "O 0.998 2.633 -0.795", "O -1.322 2.503 0.913", "O 0.250 0.132 0.435", "V 0.358 -1.636 0.282", "O -0.297 -2.088 -1.078", "O 2.061 -2.111 0.323", "O -0.491 -2.387 1.640", "H 1.143 2.862 -1.730", "H -2.273 2.673 0.785", "H 2.484 -2.547 -0.438", "H -1.276 -2.946 1.501"], "the reactants' complex": ["O -2.758 -1.464 -1.420", "V -1.483 -0.554 -1.273", "O -0.105 -1.321 -2.088", "O -1.787 1.041 -1.988", "O -1.073 -0.348 0.438", "V -0.966 -1.153 2.019", "O -2.035 -2.305 2.107", "O 0.666 -1.845 2.170", "O -1.247 0.026 3.301", "F 1.266 2.118 2.210", "O 0.491 2.687 -1.888", "O 2.092 1.556 0.006", "O 2.106 -1.157 -0.255", "H -0.201 -2.177 -2.543", "H -2.640 1.281 -2.389", "H 0.786 -2.800 2.318", "H 1.416 -1.298 -0.934", "H 0.905 2.682 -2.765", "H -0.333 2.166 -1.995", "H 2.102 0.571 -0.118", "H 1.504 1.925 -0.702", "H 1.596 1.874 1.280", "H 1.681 -1.436 0.580", "H -1.986 -0.069 3.928"], "saddle 1": ["O -0.301 -0.847 -2.391", "V -0.436 0.674 -1.980", "O 1.191 1.402 -1.831", "O -1.375 1.543 -3.197", "O -1.209 0.817 -0.416", "V -2.182 0.175 0.949", "O -3.566 -0.213 0.304", "O -1.560 -1.369 1.606", "O -2.699 1.382 2.159", "F -0.148 0.917 2.120", "O 2.897 -1.096 0.862", "O 1.828 1.294 0.907", "O 0.637 -2.361 0.036", "H 1.965 0.929 -2.187", "H -1.749 1.084 -3.970", "H -2.134 -2.150 1.525", "H -0.071 -2.014 0.617", "H 3.589 -1.214 0.193", "H 2.114 -1.610 0.529", "H 2.309 0.405 0.888", "H 1.601 1.476 -0.033", "H 0.798 1.110 1.519", "H 0.403 -2.020 -0.846", "H -1.903 1.686 2.638"], "intermediate 1": ["O -0.949 -2.283 0.685", "V -0.088 -2.315 -0.878", "O 0.020 -3.799 -1.402", "O -0.992 -1.316 -2.045", "O 1.521 -1.668 -0.677", "V 2.601 -0.310 -0.134", "O 2.214 0.110 1.388", "O 0.739 2.314 1.975", "O 2.370 0.969 -1.102", "F 4.311 -0.838 -0.213", "O -2.527 -0.072 1.244", "O -0.288 1.384 -1.864", "O -1.263 2.005 0.405", "H 1.258 3.106 1.765", "H -1.338 -1.688 -2.875", "H -0.460 2.159 1.029", "H -0.576 0.458 -2.024", "H -1.970 -0.872 1.095", "H 1.336 1.546 1.788", "H -2.680 -0.039 2.201", "H -1.767 1.183 0.754", "H -1.263 -3.107 1.098", "H -0.883 1.763 -0.529", "H 0.675 1.308 -1.680"], "saddle 2": ["O -2.156 -1.985 -1.651", "V -1.246 -0.657 -1.701", "O -1.227 -0.085 -3.209", "O -1.887 0.608 -0.498", "O 0.506 -1.065 -1.124", "V 2.073 -0.072 -1.305", "O 2.727 0.015 0.166", "O 0.389 -2.360 0.923", "O 1.650 1.420 -1.788", "F 3.211 -0.816 -2.460", "O -0.115 2.463 -0.088", "O -1.049 -0.407 2.003", "O 0.988 1.439 1.920", "H 0.312 0.752 2.134", "H -2.827 0.853 -0.479", "H -0.197 -1.747 1.455", "H -1.503 -0.049 1.206", "H 0.550 2.248 -0.805", "H 0.484 -1.734 -0.190", "H 1.710 0.945 1.474", "H -0.118 -3.179 0.792", "H -0.889 1.821 -0.258", "H 0.346 2.103 0.795", "H -1.731 -0.510 2.685"], "intermediate 2": ["O -2.696 -0.922 0.186", "V -1.509 -0.290 -0.693", "O -2.108 0.591 -1.893", "O -1.116 1.224 0.557", "O 0.468 -0.644 -0.517", "V 1.804 -0.655 -1.799", "O 1.199 -1.460 -3.071", "O 1.264 -0.895 1.891", "O 3.102 -1.411 -1.230", "F 2.181 1.066 -2.210", "O 0.928 2.684 -0.216", "O -0.805 0.452 3.104", "O -1.298 -2.040 -1.842", "H -2.079 -2.257 -2.378", "H -1.008 0.979 1.517", "H 0.557 -0.495 2.449", "H -0.605 1.135 3.765", "H 0.657 3.543 -0.577", "H 0.787 -0.757 0.460", "H -0.535 -2.006 -2.463", "H 1.318 -1.825 2.160", "H -0.333 1.798 0.284", "H 1.386 2.231 -0.950", "H -1.557 -0.046 3.465"], "saddle 3": ["O -1.481 0.362 -1.813", "V 0.309 0.417 -1.985", "O 0.768 -0.985 -2.547", "O 0.810 1.745 -3.049", "O 0.972 0.677 -0.385", "V -0.204 2.344 1.166", "O -1.256 2.586 -0.032", "O -0.489 0.537 1.921", "O -0.738 3.169 2.434", "F 1.378 3.123 0.815", "O 2.284 -1.212 0.751", "O 0.389 -3.125 0.469", "O -1.658 -1.246 0.468", "H -1.779 -0.801 -0.402", "H 1.235 1.580 -3.909", "H -0.867 0.499 2.816", "H -0.400 -2.540 0.406", "H 2.399 -1.054 1.701", "H -0.949 -0.183 1.357", "H 1.644 -1.970 0.685", "H 0.451 -3.562 -0.394", "H -1.789 1.175 -1.353", "H 1.514 -0.051 0.099", "H -2.545 -1.487 0.779"], "the products' complex": ["O 1.256 0.979 0.622", "V 0.530 -0.929 1.644", "O -0.389 -2.043 2.351", "O 0.250 -1.466 -0.251", "O 2.049 -1.430 1.797", "V -1.298 1.130 -2.179", "O -2.471 1.889 -2.972", "O -1.804 -0.534 -1.671", "O -0.918 1.945 -0.808", "F 0.171 0.988 -3.228", "O -1.320 0.347 1.449", "O 0.685 0.372 3.271", "O 2.025 -0.752 -2.041", "H 1.503 -0.127 -2.582", "H 0.975 -1.224 -0.911", "H -0.611 -1.228 -0.692", "H -0.173 0.729 3.558", "H -1.346 0.963 0.684", "H -2.492 -1.024 -2.151", "H -2.127 -0.187 1.394", "H 1.108 -0.004 4.061", "H 1.535 1.654 1.260", "H 0.591 1.418 0.043", "H 2.272 -1.468 -2.647"], "saddle 4": ["O 2.899 -0.179 0.522", "V 1.873 -1.638 0.075", "O 2.683 -3.022 0.225", "O 0.335 -1.615 1.099", "O 1.340 -1.438 -1.457", "V -0.584 0.090 -2.344", "O 0.410 1.314 -1.961", "O -1.345 -0.751 -0.750", "O -1.953 0.762 -2.833", "F -0.024 -0.811 -3.789", "O -0.396 0.953 1.958", "O -2.902 0.831 0.631", "O 1.369 1.887 0.422", "H 0.599 1.575 1.067", "H 0.127 -2.358 1.690", "H -0.757 -1.149 -0.040", "H -3.241 1.591 0.130", "H -0.165 0.005 1.825", "H -2.038 -0.198 -0.270", "H -1.295 1.036 1.571", "H -3.669 0.462 1.097", "H 3.647 -0.275 1.135", "H 2.080 1.159 0.505", "H 1.006 1.771 -0.508"]}, "notes_on_the_results": {"doubts": ["For the separate cluster: CCSD's T1 diagnostic is large, at 0.034, so CCSD(T) is less sure than usual."]}, "run_times": ["search by a learned potential (OrbMol-v2) plus a model of solvation (24 atoms): 573 s on 32 vCPUs (Intel Xeon).", "convergence of saddles, with the descents to their ends, by B3LYP-D4 in C-PCM water, in PySCF, 11 runs (24 atoms): 626 to 2,382 s each on 8 vCPUs (AMD EPYC, Intel Xeon).", "relaxation of the lowest candidates by B3LYP-D4 in C-PCM water, in PySCF, 11 runs (13 to 24 atoms): 216 to 937 s each on 8 vCPUs (AMD EPYC, Intel Xeon).", "search by a learned potential (OrbMol-v2) plus a model of solvation, 5 runs (11 to 24 atoms): 111 to 1,147 s each on 16 vCPUs (AMD EPYC).", "vibrations by B3LYP-D4 in C-PCM water, in PySCF, 13 runs (13 to 24 atoms): 172 to 1,569 s each on 16 vCPUs (AMD EPYC, Intel Xeon).", "def2-TZVPD single points in PySCF, in four functionals in SMD water, and in ωB97M-V also in C-PCM and a vacuum, 18 runs (24 atoms): 781 to 1,167 s each on 8 vCPUs (AMD EPYC, Intel Xeon).", "relaxation of the lowest candidates by B3LYP-D4 in C-PCM water, in PySCF, 8 runs (2 to 11 atoms): 12 to 117 s each on 4 vCPUs (AMD EPYC, Intel Xeon).", "vibrations by B3LYP-D4 in C-PCM water, in PySCF, 5 runs (2 to 11 atoms): 7 to 113 s each on 4 vCPUs (AMD EPYC, Intel Xeon).", "def2-TZVPD single points in PySCF, in four functionals in SMD water, and in ωB97M-V also in C-PCM and a vacuum, 6 runs (2 to 13 atoms): 11 to 550 s each on 4 vCPUs (AMD EPYC, Intel Xeon).", "search by a learned potential (OrbMol-v2) plus a model of solvation, 3 runs (2 to 8 atoms): 11 to 124 s each on 4 vCPUs (AMD EPYC)."]}